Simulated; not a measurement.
{"formula": "BiMnS2Cl", "space_group": "Pnma", "property": "relaxed structure and formation energy", "method": {"name": "r²SCAN", "program": "dft", "known_error": "On compounds other than oxides and halides in our tests, it missed measured formation enthalpies by 0.06 eV per atom and volumes by 1.6% on average. Its competing phases and elements may have used any of our builds. Put on one zero, their energies agreed within 0.13 meV per atom in nine of ten, but about one magnetic run in fifty ended in another state."}, "notes": ["The values with spin–orbit coupling rest on a further run, with no atom moved and the spins started along c. All the others leave it out. In our tests on four compounds of Pb, formation energies lay 0.12 eV per atom below measured enthalpies on average without the coupling, and 0.03 below with it.", "The hull is built from a list of measured and predicted phases of these elements, in the same method. Most of those were relaxed by a learned potential and then loosely by DFT, which in a few left the potential's cell as it was.", "In our tests the cohesive energies of 22 transition metals missed by 0.4 eV per atom on average, and a compound carries its elements' errors in proportion.", "Without spin–orbit coupling, which lowers free atoms of Tl, Pb, Bi and Po, the cohesive energy is too high.", "A label such as S1 counts that element's sites, in the structure's order.", "Our list of phases has no other structure of this formula, so none was compared.", "Its gap is called direct or indirect in the zone of the magnetic cell, which is twice as large as the crystal's primitive cell and folds its bands.", "Without spin–orbit coupling, the gap in r²SCAN of a compound of Pb, Bi or Po can be far wider than the real one, as it is in PbTe and Bi₂Te₃.", "With spin–orbit coupling a gap in r²SCAN is usually too narrow, so it needn't be nearer the real one than the gap without.", "r²SCAN can choose the wrong magnetic order, or give one to a crystal that really has none."], "caution": "Some of these results are doubtful; see the notes after them.", "structure": {"cell": {"a": 9.417, "b": 3.889, "c": 12.356}, "sites": [["Bi", "4c", 0.1997, 0.25, 0.0316], ["Mn", "4c", 0.4988, 0.25, 0.7589], ["S", "4c", 0.252, 0.25, 0.6782], ["S", "4c", 0.447, 0.25, 0.3835], ["Cl", "4c", 0.0612, 0.25, 0.3858]], "relaxed_in": "r²SCAN", "before_relaxation": {"source": "a measured one from the Crystallography Open Database", "space_group": "Pnma", "cell": {"a": 9.502, "b": 3.88, "c": 12.305}, "sites": [["Bi", "4c", 0.1976, 0.25, 0.0327], ["Mn", "4c", 0.4931, 0.25, 0.763], ["S", "4c", 0.2484, 0.25, 0.6775], ["S", "4c", 0.4503, 0.25, 0.3822], ["Cl", "4c", 0.067, 0.25, 0.3891]]}}, "values": {"formation_energy_eV_per_atom": -0.942, "energy_above_hull_meV_per_atom": 0, "cohesive_energy_eV_per_atom": 3.49, "band_gap_eV": 2.01, "gap_is_direct": false, "least_direct_gap_eV": 2.17, "density_g_per_cm3": 5.34, "volume_Å3_per_atom": 22.63, "magnetic_order": "antiferromagnetic", "kind_of_order_is_decided_in_this_method": true, "net_moment_μB_per_formula_unit": 0.0, "formation_energy_with_spin_orbit_eV_per_atom": -0.881, "band_gap_with_spin_orbit_eV": 1.33, "dimensions_of_bonding": 3, "is_polar": false, "nearest_neighbours_Å": {"Mn–S": 2.51, "Mn–Cl": 2.56, "Bi–S": 2.6}, "neighbours": {"Bi": "5 S (1 at 2.60, 2 at 2.70 and 2 at 3.01 Å)", "Mn": "4 S (1 at 2.51, 1 at 2.53 and 2 at 2.67 Å) and 2 Cl at 2.56 Å [MnS₄Cl₂ octahedron, angles 84 to 99°]", "S1": "2 Mn at 2.51 and 2.53 Å and 2 Bi at 2.70 Å", "S2": "3 Bi (1 at 2.60 and 2 at 3.01 Å) and 2 Mn at 2.67 Å", "Cl": "2 Mn at 2.56 Å (99° apart)"}, "shortest_distances_of_other_pairs_Å": {"Bi–Bi": 3.89, "Mn–Mn": 3.89, "Bi–Mn": 3.89}, "lowest_mixture_of_other_formulas": [{"formula": "Bi2S3", "space_group": "Pnma", "share_of_atoms": 0.5, "formation_energy_eV_per_atom": -0.427, "structure_is_from": "the Materials Project"}, {"formula": "MnCl2", "space_group": "R-3m", "share_of_atoms": 0.3, "formation_energy_eV_per_atom": -1.617, "structure_is_from": "the Materials Project"}, {"formula": "MnS", "space_group": "F-43m", "share_of_atoms": 0.2, "formation_energy_eV_per_atom": -1.12, "structure_is_from": "the Materials Project"}], "energy_above_that_mixture_meV_per_atom": -19}, "measured": ["Measured at an unlisted temperature: a = 9.502 Å, b = 3.880 Å and c = 12.305 Å (Journal of Solid State Chemistry 179, 486, 2006; COD 1528448). The relaxed volume is 0.2% smaller. In the measured cell, the relaxed fractional coordinates put every atom within 0.08 Å of its measured place.", "The measured Néel temperature is 32 K, the upper of two magnetic transitions, by heat capacity (Doussier et al., Journal of Solid State Chemistry, 2005).", "Measured: volume 22.68 Å³/atom (diffraction)."], "notes_on_the_results": {"notes": ["DFT reaches this structure both by itself and after a learned potential has taken the relaxation's first steps. No distortion of lower symmetry was looked for, except any that an order of spins or orbitals brings, so the crystal may be unstable against one.", "Through its 5 S, Bi shares edges with 4 Bi and 3 Mn, and corners with 4 Mn. Through its 4 S and 2 Cl, Mn shares edges with 3 Bi and 2 Mn, and corners with 4 Bi and 2 Mn (Mn–S–Mn 139°).", "The strongest bonds, judged by their lengths, form a three-dimensional network, which would be layers without the Bi–S bonds of 3.01 Å or more.", "The formation energy is relative to rhombohedral Bi, antiferromagnetic δ-Mn (lower in r²SCAN than its usual form), orthorhombic S₈ and Cl₂ molecules.", "The MnS in the mixture lies 45 meV per atom below its usual form, which is in space group Fm-3m (COD 9008675).", "The relaxed crystal is itself among the listed phases, one from the Materials Project, and the Materials Project or the COD lists a sample in its space group.", "Its band edges weren't searched for again with spin–orbit coupling, so its gap with that may be too wide."]}, "run_times": {"relaxation_and_ground_state": ["r²SCAN single point, 9 runs (20 atoms, spin-polarised): from 13 s to 28 s (both of those: 20 k-points, light settings) on 4 vCPUs (AMD EPYC), summing to 3.1 min.", "r²SCAN single point, 7 runs (40 atoms, spin-polarised, light settings): from 9 s (12 k-points) to 28 s (10 k-points) on 16 vCPUs, summing to 95 s.", "r²SCAN relaxation, 6 runs (spin-polarised): from 14 s (20 atoms, 12 k-points, 5 steps) to 53 s (20 atoms, 108 k-points, 6 steps) on 16 vCPUs (AMD EPYC), summing to 3.1 min.", "r²SCAN single point with band energies, 3 runs (40 atoms, spin-polarised): from 26 s (8 k-points, bands at 13 k-points) to 82 s (54 k-points, bands at 56 k-points) on 16 vCPUs (AMD EPYC), summing to 3.0 min.", "r²SCAN+SOC single point with band energies (40 atoms, 8 k-points, bands at 13 k-points): 12 min on 16 vCPUs (AMD EPYC).", "Together these used 5.6 vCPU-hours."]}}